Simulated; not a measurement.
{"formula": "Sr3Mg2Ga9", "space_group": "Immm", "property": "plasma frequency and Fermi velocity", "method": {"name": "r²SCAN", "program": "The DFT code and BoltzTraP2 26.3.1", "known_error": "In our tests on 28 metals, its plasma frequencies missed the measured ones by 13% in the median and were mostly too high, most of all in the magnets Fe and FeSn, at 1.7 and 2.6 times the measured."}, "notes": ["BoltzTraP2 interpolated the bands from 2236 irreducible k-points. The sums over the Fermi surface are at 300 K, without spin–orbit coupling. The plasma frequency is Drude's, unscreened. All electrons are taken to have one mean free path λ, which isn't calculated. Correlations that make electrons heavier are left out."], "values": {"plasma_frequency_eV": 4.05, "rms_fermi_velocity_1e5_m_per_s": 6.19, "resistivity_times_mean_free_path_1e-16_ohm_m2": 20.2, "lowest_plasma_frequency_eV": 3.42, "highest_plasma_frequency_eV": 4.79, "resistivity_times_mean_free_path_along_best_axis_1e-16_ohm_m2": 16.0, "resistivity_times_mean_free_path_along_worst_axis_1e-16_ohm_m2": 24.6}, "structure": {"cell": {"a": 4.457, "b": 9.877, "c": 13.726}, "sites": [["Sr", "2a", 0, 0, 0], ["Sr", "4i", 0, 0, 0.3026], ["Mg", "4h", 0, 0.1934, 0.5], ["Ga", "2d", 0.5, 0, 0.5], ["Ga", "8l", 0, 0.2742, 0.1484], ["Ga", "8l", 0, 0.3661, 0.3364]], "relaxed_in": "r²SCAN", "starting_structure": "a calculated one from the Alexandria database"}, "ground_state": {"method": "r²SCAN", "program": "dft", "energy_above_hull_meV_per_atom": 48, "magnetic_order": "none"}, "notes_on_the_results": {"notes": ["The plasma frequency is 4.79 eV along c, 3.79 along a and 3.42 along b, with a root mean square of 4.05. On their own k-mesh, these sums have 0.35 states per eV and atom at the Fermi level.", "The resistivity times λ is 16.0 × 10⁻¹⁶ Ω m² along c, 21.9 along a and 24.6 along b, with a harmonic mean of 20.2."]}, "run_times": {"this_property": ["r²SCAN single point with band energies, 9 runs (14 atoms, 144 k-points): from 12 s (bands at 54 k-points) to 90 s (bands at 2,236 k-points) on 16 vCPUs (AMD EPYC), summing to 5.9 min.", "BoltzTraP2, band interpolation and Boltzmann transport, 5 runs (14 atoms, 6 bands): from 3 s (54 irreducible k-points) to 30 s (2,236 irreducible k-points) on 4 vCPUs (Intel Xeon), summing to 48 s.", "Together these used 98 vCPU-minutes."]}}